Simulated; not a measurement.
{"formula": "Rb2Tl2Cl5", "space_group": "Ima2", "property": "relaxed structure and formation energy", "method": {"name": "r²SCAN+rVV10", "program": "our DFT code"}, "notes": ["A learned potential took the relaxation's first steps, and DFT finished it. No distortion of lower symmetry was looked for, except any that an order of spins or orbitals brings, so the crystal may be unstable against one.", "The values with spin–orbit coupling rest on a further run, with no atom moved. All the others leave it out. In our tests on six compounds, our DFT code and VASP differed by 0.01 eV per atom on average in the coupling's effect on the formation energy.", "The hull is built from a list of measured and predicted phases of these elements, in the same method. Most of those were relaxed by a learned potential and then loosely by DFT, which in a few left the potential's cell as it was.", "Without spin–orbit coupling, which lowers free atoms of Tl, Pb, Bi and Po, the cohesive energy is too high.", "The states at the Fermi level are averaged over about 0.1 eV.", "A label such as Tl1 counts that element's sites, in the structure's order.", "The formation energy is relative to bcc Rb, hcp Tl and Cl₂ molecules.", "Our list of phases has no other structure of this formula, so none was compared."], "structure": {"cell": {"a": 22.381, "b": 8.059, "c": 7.065}, "sites": [["Rb", "8c", 0.1075, 0.0279, 0], ["Tl", "4a", 0, 0, 0.4998], ["Tl", "4b", 0.25, 0.5607, 0.0235], ["Cl", "4b", 0.25, 0.5708, 0.4628], ["Cl", "8c", 0.0163, 0.7499, 0.25], ["Cl", "8c", 0.1229, 0.0681, 0.499]], "relaxed_in": "r²SCAN+rVV10", "before_relaxation": {"source": "a calculated one from the Alexandria database", "space_group": "Ima2", "cell": {"a": 22.654, "b": 8.115, "c": 7.45}, "sites": [["Rb", "8c", 0.1086, 0.0256, 0], ["Tl", "4a", 0, 0, 0.4902], ["Tl", "4b", 0.25, 0.5557, 0.0374], ["Cl", "4b", 0.25, 0.5814, 0.4479], ["Cl", "8c", 0.0172, 0.7473, 0.2423], ["Cl", "8c", 0.1233, 0.0692, 0.478]]}}, "values": {"formation_energy_eV_per_atom": -1.575, "energy_above_hull_meV_per_atom": 98, "cohesive_energy_eV_per_atom": 3.01, "band_gap_eV": 0.0, "states_at_fermi_level_per_eV_per_atom": 0.11, "unenhanced_sommerfeld_coefficient_mJ_per_K2_per_mol_of_atoms": 0.27, "density_g_per_cm3": 3.95, "volume_Å3_per_atom": 35.4, "magnetic_order": "none", "formation_energy_with_spin_orbit_eV_per_atom": -1.543, "band_gap_with_spin_orbit_eV": 0.0, "states_at_fermi_level_with_spin_orbit_per_eV_per_atom": 0.11, "dimensions_of_bonding": 3, "is_polar": true, "nearest_neighbours_Å": {"Tl–Cl": 2.7, "Rb–Cl": 3.27}, "neighbours": {"Rb": "8 Cl at 3.27 to 3.74 Å", "Tl1": "6 Cl (4 at 2.70 and 2 at 2.80 Å) [TlCl₆ octahedron, angles 82 to 99°]", "Tl2": "4 Cl (1 at 3.00, 2 at 3.03 and 1 at 3.10 Å) [TlCl₄, with angles of 94, 97, 109 and 139°]", "Cl1": "2 Tl at 3.00 and 3.10 Å and 2 Rb at 3.30 Å", "Cl2": "2 Tl at 2.70 Å (165° apart) and 4 Rb (2 at 3.51 and 2 at 3.74 Å)", "Cl3": "2 Tl at 2.80 and 3.03 Å and 3 Rb (1 at 3.27, 1 at 3.56 and 1 at 3.57 Å)"}, "lowest_mixture_of_other_formulas": [{"formula": "Rb3TlCl6", "space_group": "P2_1/c", "share_of_atoms": 0.556, "formation_energy_eV_per_atom": -1.826, "structure_is_from": "the Materials Project"}, {"formula": "TlCl", "space_group": "Pm-3m", "share_of_atoms": 0.333, "formation_energy_eV_per_atom": -1.214, "structure_is_from": "the Materials Project"}, {"formula": "RbCl", "space_group": "Pm-3m", "share_of_atoms": 0.111, "formation_energy_eV_per_atom": -2.282, "structure_is_from": "the Materials Project"}], "energy_above_that_mixture_meV_per_atom": 98}, "notes_on_the_results": {"notes": ["Through its 6 Cl, Tl1 shares corners with 6 Tl (Tl–Cl–Tl 148 to 165°). Through its 4 Cl, Tl2 shares corners with 4 Tl (Tl–Cl–Tl 100 to 148°). That count leaves out Rb.", "The RbCl in the mixture lies 5 meV per atom below its usual form, which is in space group Fm-3m (COD 9009736).", "The relaxed crystal is itself among the listed phases, one from Alexandria.", "No moments survive from a start with parallel spins.", "It has no gap, as the valence and conduction bands overlap, by at least 0.56 eV.", "With spin–orbit coupling it has no gap, as the valence and conduction bands overlap by at least 0.58 eV. Without it there is none, as they overlap by at least 0.56 eV. The two overlaps come from different k-points, so a change in them needn't all be the coupling's."], "on_the_method": {"known_error": "On compounds with a large volume per atom in our tests, it missed measured formation enthalpies by 0.06 eV per atom and volumes by 1.7% on average. Its competing phases and elements may have used any of our builds. Put on one zero, their energies agreed within 0.13 meV per atom in nine of ten, but about one magnetic run in fifty ended in another state."}}, "run_times": {"relaxation_and_ground_state": ["The learned potential PET-MAD, first guess at the structure, which DFT may not use (18 atoms): 14 s on 4 vCPUs (AMD EPYC).", "Our DFT code, r²SCAN+rVV10 single point, 2 runs (18 atoms): 28 s (32 k-points, light settings) and 53 s (15 k-points, spin-polarised) on 4 vCPUs (Intel Xeon).", "Our DFT code, r²SCAN+rVV10 single point (18 atoms, 32 k-points, spin-polarised, light settings): 11 s on 16 vCPUs (Intel Xeon).", "Our DFT code, r²SCAN+rVV10 relaxation, 3 runs (18 atoms): from 30 s (32 k-points, 7 steps) to 49 s (72 k-points, 5 steps) on 16 vCPUs (Intel Xeon), summing to 1.9 min.", "Our DFT code, r²SCAN+rVV10 single point with band energies, 2 runs (18 atoms, 72 k-points): 22 s (bands at 17 k-points) and 32 s (bands at 78 k-points) on 16 vCPUs (Intel Xeon).", "Our DFT code, r²SCAN+rVV10 single point with density of states (18 atoms, 32 k-points, 256-point k-mesh for the density of states): 24 s on 16 vCPUs (Intel Xeon).", "Our DFT code, r²SCAN+rVV10+SOC single point with density of states (18 atoms, 32 k-points, 256-point k-mesh for the density of states): 1.7 min on 16 vCPUs (Intel Xeon).", "Our DFT code, r²SCAN+rVV10+SOC single point with band energies (18 atoms, 32 k-points, bands at 9 k-points): 50 s on 16 vCPUs (Intel Xeon).", "Together these used 1.7 vCPU-hours."]}}